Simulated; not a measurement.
{"formula": "La3Cu4P4", "space_group": "Immm", "property": "plasma frequency and Fermi velocity", "method": {"name": "r²SCAN", "program": "The DFT code and BoltzTraP2 26.3.1", "known_error": "In our tests on 28 metals, its plasma frequencies missed the measured ones by 13% in the median and were mostly too high, most of all in the magnets Fe and FeSn, at 1.7 and 2.6 times the measured."}, "notes": ["BoltzTraP2 interpolated the bands from 507 irreducible k-points. The sums over the Fermi surface are at 300 K, without spin–orbit coupling. The plasma frequency is Drude's, unscreened. All electrons are taken to have one mean free path λ, which isn't calculated. Correlations that make electrons heavier are left out."], "caution": "The crystal's structure or ground state is in some doubt; see the notes after the results.", "structure": {"cell": {"a": 4.056, "b": 4.199, "c": 23.586}, "sites": [["La", "2a", 0, 0, 0], ["La", "4j", 0.5, 0, 0.1479], ["Cu", "4i", 0, 0, 0.2501], ["Cu", "4j", 0.5, 0, 0.4037], ["P", "4i", 0, 0, 0.4503], ["P", "4j", 0.5, 0, 0.3055]], "relaxed_in": "r²SCAN", "starting_structure": "a calculated one from the Open Quantum Materials Database"}, "values": {"plasma_frequency_eV": 2.62, "rms_fermi_velocity_1e5_m_per_s": 3.26, "resistivity_times_mean_free_path_1e-16_ohm_m2": 26.3, "lowest_plasma_frequency_eV": 2.28, "highest_plasma_frequency_eV": 2.96, "resistivity_times_mean_free_path_along_best_axis_1e-16_ohm_m2": 19.6, "resistivity_times_mean_free_path_along_worst_axis_1e-16_ohm_m2": 39.4}, "ground_state": {"method": "r²SCAN", "program": "dft", "energy_above_hull_meV_per_atom": 77, "magnetic_order": "none"}, "notes_on_the_results": {"notes": ["The plasma frequency is 2.96 eV along a, 2.59 along b and 2.28 along c, with a root mean square of 2.62. On their own k-mesh, these sums have 0.45 states per eV and atom at the Fermi level.", "The resistivity times λ is 19.6 × 10⁻¹⁶ Ω m² along a, 26.5 along b and 39.4 along c, with a harmonic mean of 26.3.", "The remaining notes are on the crystal's structure and ground state.", "Started from a learned potential's guess instead, DFT relaxes the crystal into another form, with space group Immm and 18.94 Å³ per atom, which is 23 meV per atom lower, and which the energy above the hull doesn't count."]}, "run_times": {"this_property": ["r²SCAN single point with band energies, 5 runs (11 atoms, 240 k-points): from 11 s (bands at 86 k-points) to 26 s (bands at 320 k-points) on 16 vCPUs, summing to 99 s.", "BoltzTraP2, band interpolation and Boltzmann transport, 3 runs (11 atoms, 5 bands): from 3 s (86 irreducible k-points) to 4 s (507 irreducible k-points) on 4 vCPUs (AMD EPYC), summing to 10 s.", "Together these used 27 vCPU-minutes."]}}